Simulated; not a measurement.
{"formula": "Ba5Ta4O15", "space_group": "P-3m1", "property": "point defect", "of": {"defect": "interstitial Ta"}, "method": {"name": "HSE06 supercell at one k-point, with the atoms held where r²SCAN left them after a search in PBEsol, and corrected for its size", "program": "VASP 6.6.1, with our DFT code for the band gap and the permittivities, and pydefect 0.10.1 for the correction", "known_error": "This sort of defect wasn't checked systematically, but donors' levels deeper than 0.1 eV were 0.3 eV from measured ones on average, and anion vacancies' 0.5 eV."}, "notes": ["Charges from +5 to +1 were calculated, in a supercell of 72 atoms whose images lie 10.0 Å apart. There, at one mean-value k-point, away from Γ, VASP relaxed ten defect structures with PBEsol, and then, with r²SCAN, the best at each charge that the defect held. A relaxation stops, often at its first step in the second functional, once it is predicted to gain under 4 meV more in the first or 8 meV in the second, and that gain is counted. One that runs out of steps may have up to 50 meV left. The size correction (after Kumagai and Oba) uses a static permittivity of 19 to 49 by axis.", "Each charge's spin was chosen in PBEsol, at a k-point that splits degenerate levels, so a higher one may be the true one. Only its likeliest places were calculated, so a lower one may have been missed. Only the nearest neighbours are listed, so longer bonds may be left out.", "In such a compound of Ta, HSE06's gap may be too wide as well as too narrow, and the levels' depths err with it.", "The remaining notes are on the crystal's structure and ground state.", "In a wide-gap oxide of Ti, V, Nb, Ta, Mo or W, the gap in r²SCAN is typically 0 to 15% below the measured edge of absorption, by our tests.", "With spin–orbit coupling a gap in r²SCAN is usually too narrow, so it needn't be nearer the real one than the gap without."], "caution": "Some of these results are doubtful; see the notes after them.", "structure": {"cell": {"a": 5.8, "c": 11.85}, "sites": [["Ba", "1a", 0, 0, 0], ["Ba", "2d", "1/3", "2/3", 0.2114], ["Ba", "2d", "1/3", "2/3", 0.5681], ["Ta", "2c", 0, 0, 0.3137], ["Ta", "2d", "1/3", "2/3", 0.8962], ["O", "3e", 0.5, 0, 0], ["O", "6i", 0.1633, 0.8367, 0.3859], ["O", "6i", 0.1689, 0.8311, 0.8093]], "relaxed_in": "r²SCAN", "starting_structure": "a measured one from the Crystallography Open Database"}, "values": {"host_band_gap_eV": 4.53, "stable_charges": [5, 3, 2, 1, 0], "further_charges_may_be_stable": true, "transition_levels": [{"charges": "+5/+3", "above_valence_band_eV": 3.32, "below_conduction_band_eV": 1.21}, {"charges": "+3/+2", "above_valence_band_eV": null, "below_conduction_band_eV": null}, {"charges": "+2/+1", "above_valence_band_eV": null, "below_conduction_band_eV": null}, {"charges": "+1/0", "above_valence_band_eV": null, "below_conduction_band_eV": null}]}, "ground_state": {"method": "r²SCAN", "program": "our DFT code", "energy_above_hull_meV_per_atom": 0, "magnetic_order": "none"}, "notes_on_the_results": {"notes": ["VASP then ran HSE06 on five of the defect's structures and on the perfect cell, with the atoms held. Those are the states that were stable in r²SCAN or might become so, and the hybrid hasn't tested any other charge. The valence-band top is the perfect cell's highest level, moved by r²SCAN's step from its k-point to the true top, and the gap of 4.5 eV is HSE06's by our DFT code. These values leave out spin–orbit coupling, which narrows the ground state's gap by 0.11 eV.", "A carrier is widely spread in the hybrid. In so small a cell its exchange with itself and the size correction then make its level too deep, so that isn't settled.", "As the Fermi level rises through the gap, the defect's charge goes from +5 to +3, then +2, then +1, then 0. (+5/+3) lies 3.32 eV above the valence-band top and 1.21 eV below the conduction-band bottom. It takes more than one electron at once, but there the charge +4 lies 0.07 eV higher, so near that a negative U isn't shown. (+3/+2) isn't settled, and came out 4.17 eV above the valence-band top and 0.36 eV below the conduction-band bottom. (+2/+1) isn't settled, and came out 4.19 eV above the valence-band top and 0.33 eV below the conduction-band bottom. (+1/0) isn't settled: at a charge of 0, its electron might trap itself in so polar a crystal, and no distortion that would trap it was calculated. It isn't known whether the defect can turn negative.", "Counting from the valence-band top, the study from r²SCAN's energies, in the same gap, has (+5/+3) at 3.31 eV; (+3/+2) at 4.32 eV; (+2/+1) not settled; (+1/0) not settled. Not all of that study's levels are settled.", "At a charge of +3, it has 6 O at 2.04 Å. At a charge of +2, with one unpaired electron and 75% of the atoms' spin on eight Ta, it has 6 O at 2.04 Å. At a charge of +1, it has 6 O at 2.04 Å. At a charge of +5, it has 6 O at 1.98 Å.", "At a charge of +2 and +1 a carrier has a wide orbital, which in so small a cell gains up to 0.13 eV too much by exchange with itself, so it may be bound that much less.", "Where Ta has a partly filled d or f shell, its levels are less sure, since its structures and spins are r²SCAN's, and a hybrid too can misplace such a shell. At a charge of +5 the correction for the cell's size is 1.2 eV. It takes the charge as a point, and hasn't been tested here at so high a charge, so what rests on that state is less sure than usual."]}, "run_times": {"this_property": ["Our DFT code, HSE06 single point with band energies (24 atoms, 36 k-points, bands at 1 k-point): 71 s on 16 vCPUs (AMD EPYC).", "Our DFT code, r²SCAN single point with band energies (24 atoms, 75 k-points, bands at 4 k-points): 15 s on 4 vCPUs (AMD EPYC).", "Our DFT code, r²SCAN DFPT Γ-point phonons, permittivity and Born charges with their ground state (24 atoms, 36 k-points, further k-points of its own for the field's response): 56 s on 16 vCPUs (AMD EPYC).", "pydefect, finite-size charge corrections, 19 runs: 2 to 4 s each on 4 vCPUs, summing to 48 s.", "Its runs, timed or not, include those on the perfect crystal, and the semilocal search for the defect's structures."]}}